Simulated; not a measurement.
{"formula": "BaFe2Nb2(PO4)6", "space_group": "R3", "property": "relaxed structure and formation energy", "method": {"name": "r²SCAN+U (U = 2.5 eV on Fe)", "program": "dft", "known_error": "On oxides and halides with a U in our tests, it missed measured formation enthalpies by 0.03 eV per atom and volumes by 1% on average. Its competing phases and elements may have used any of our builds. Put on one zero, their energies agreed within 0.13 meV per atom in nine of ten, but about one magnetic run in fifty ended in another state."}, "notes": ["The hull is built from a list of measured and predicted phases of these elements, in the same method. Most of those were relaxed by a learned potential and then loosely by DFT, which in a few left the potential's cell as it was.", "The energies of the metals with a U, and of O₂, F₂ and Cl₂, each have a shift that is fitted to measured formation enthalpies.", "A label such as Fe1 counts that element's sites, in the structure's order.", "In our tests on oxides, the gap in r²SCAN with a U missed measured ones by 0.5 eV on average, and was about as often too wide as too narrow.", "r²SCAN+U can choose the wrong magnetic order, or give one to a crystal that really has none."], "values": {"formation_energy_eV_per_atom": -2.607, "energy_above_hull_meV_per_atom": 17, "band_gap_eV": 3.04, "gap_is_direct": true, "least_direct_gap_eV": 3.04, "density_g_per_cm3": 3.49, "volume_Å3_per_atom": 13.67, "magnetic_order": "ferrimagnetic", "kind_of_order_is_decided_in_this_method": true, "net_moment_μB_per_formula_unit": 0.0, "dimensions_of_bonding": 3, "is_polar": true, "nearest_neighbours_Å": {"P–O": 1.5, "Fe–O": 1.92, "Nb–O": 1.94, "Ba–O": 2.66}, "neighbours": {"Ba": "12 O (6 at 2.66 to 2.78 and 6 at 3.28 to 3.39 Å)", "Fe1 and Fe2": "6 O at 1.92 to 2.07 Å [FeO₆ octahedron, angles 82 to 100°]", "Nb1 and Nb2": "6 O at 1.94 to 2.01 Å [NbO₆ octahedron, angles 84 to 97°]", "P1 and P2": "4 O at 1.50 to 1.57 Å", "O1": "1 P at 1.57 Å, 1 Nb at 2.00 Å (P–O–Nb 148°) and 1 Ba at 2.78 Å", "O2 and O7": "1 P at 1.56 Å and 1 Nb at 1.94 to 1.95 Å (P–O–Nb 151 to 154°)", "O3 and O5": "1 P at 1.50 Å and 1 Fe at 1.92 to 1.96 Å (P–O–Fe 151 to 156°)", "O4": "1 P at 1.51 Å, 1 Fe at 2.05 Å (P–O–Fe 138°) and 1 Ba at 3.28 Å", "O6": "1 P at 1.51 Å, 1 Fe at 2.07 Å (P–O–Fe 143°) and 1 Ba at 2.66 Å", "O8": "1 P at 1.57 Å, 1 Nb at 2.01 Å (P–O–Nb 139°) and 1 Ba at 3.39 Å"}, "shortest_distances_of_other_pairs_Å": {"Ba–Fe": 3.49, "Ba–P": 3.5, "Ba–Nb": 3.58}, "lowest_mixture_of_other_formulas": [{"formula": "BaFe2(P2O7)2", "space_group": "P-1", "share_of_atoms": 0.6, "formation_energy_eV_per_atom": -2.502, "structure_is_from": "the Materials Project"}, {"formula": "NbO(PO4)", "space_group": "P2_1/c", "share_of_atoms": 0.4, "formation_energy_eV_per_atom": -2.8, "structure_is_from": "the Materials Project"}], "energy_above_that_mixture_meV_per_atom": 14}, "structure": {"cell": {"a": 8.392, "c": 23.527}, "sites": [["Ba", "3a", 0, 0, -0.0006], ["Fe", "3a", 0, 0, 0.1477], ["Fe", "3a", 0, 0, 0.6463], ["Nb", "3a", 0, 0, 0.3474], ["Nb", "3a", 0, 0, 0.8472], ["P", "9b", 0.0068, 0.2898, 0.7444], ["P", "9b", 0.0068, 0.721, 0.2462], ["O", "9b", -0.0014, 0.8151, 0.9012], ["O", "9b", 0.0684, 0.2184, 0.3933], ["O", "9b", 0.0314, 0.8255, 0.1922], ["O", "9b", 0.0841, 0.2271, 0.6969], ["O", "9b", 0.1807, 0.73, 0.2657], ["O", "9b", 0.136, 0.4913, 0.7573], ["O", "9b", 0.1587, 0.4658, 0.4662], ["O", "9b", 0.1914, 0.7422, 0.9626]], "relaxed_in": "r²SCAN+U (U = 2.5 eV on Fe)", "before_relaxation": {"source": "a calculated one from the Materials Project", "space_group": "R3", "cell": {"a": 8.636, "c": 23.554}, "sites": [["Ba", "3a", 0, 0, 0], ["Fe", "3a", 0, 0, 0.1496], ["Fe", "3a", 0, 0, 0.6432], ["Nb", "3a", 0, 0, 0.3503], ["Nb", "3a", 0, 0, 0.8468], ["P", "9b", 0.0062, 0.2869, 0.745], ["P", "9b", 0.0073, 0.7201, 0.2457], ["O", "9b", 0.0313, 0.833, 0.8998], ["O", "9b", 0.0345, 0.2025, 0.3982], ["O", "9b", 0.0468, 0.8375, 0.194], ["O", "9b", 0.0543, 0.214, 0.6934], ["O", "9b", 0.1604, 0.6914, 0.2611], ["O", "9b", 0.1612, 0.4731, 0.759], ["O", "9b", 0.1711, 0.4625, 0.4649], ["O", "9b", 0.1744, 0.7168, 0.9656]]}}, "notes_on_the_results": {"notes": ["DFT reaches this structure both by itself and after a learned potential has taken the relaxation's first steps. No distortion of lower symmetry was looked for, except any that an order of spins or orbitals brings, so the crystal may be unstable against one.", "Through its 12 O, Ba shares faces with 1 Fe and 1 Nb, edges with 6 P, and corners with 3 Fe and 3 Nb. Through its 6 O, Fe1 shares a face with 1 Ba, and corners with 6 P. Through its 6 O, Fe2 shares corners with 3 Ba and 6 P. Through its 6 O, Nb1 shares corners with 3 Ba and 6 P. Through its 6 O, Nb2 shares a face with 1 Ba, and corners with 6 P. Through its 4 O, each P shares an edge with 1 Ba, and corners with 2 Fe and 2 Nb.", "The formation energy is relative to bcc Ba, Fe's fitted energy, bcc Nb, black P (measured enthalpies usually start from red P or else from white P, which lies higher) and O₂'s fitted energy.", "The crystal lies 17 meV per atom above another structure of this formula, one from the Materials Project in space group P2_1/c. That structure has a formation energy of −2.624 eV per atom and 14.0 Å³ per atom, and is listed with 70 atoms in its primitive cell. On its own mesh of k-points, that structure's gap is 2.9 eV in r²SCAN+U (a full calculation may find another magnetic order, and a gap that differs by about 1 eV).", "Its opposed Fe moments are equal, as in an antiferromagnet, and it counts as ferrimagnetic only because no symmetry relates their sites.", "Occupations of the d shells' natural orbitals, out of 1 for each spin, with U = 2.5 eV on Fe: Fe1, majority 0.99 × 5 and minority 0.21 × 2, 0.09 × 2, 0.08; Fe2, majority 0.99 × 5 and minority 0.20 × 2, 0.09, 0.08 × 2.", "The band gap is direct, at the zone-boundary point k = (0, 0.5, 1). Both edges of the gap belong to the spin of the negative moments. The conduction bands are as low at the zone-boundary point k = (0, 0, 1.5), to within 0.01 eV. Here k is in the reciprocal axes of the conventional cell."]}, "run_times": {"relaxation_and_ground_state": ["The learned potential PET-OMat, first guess at the structure, which DFT may not use (35 atoms): 9 s on 4 vCPUs (Intel Xeon).", "r²SCAN+U single point, 14 runs (spin-polarised): from 10 s (35 atoms, 25 k-points, light settings) to 63 s (70 atoms, 16 k-points, light settings) on 16 vCPUs, summing to 6.2 min.", "r²SCAN+U relaxation, 2 runs (35 atoms, spin-polarised, 8 steps): 24 s (25 k-points) and 24 s (16 k-points) on 16 vCPUs (AMD EPYC).", "r²SCAN+U single point (35 atoms, 25 k-points, light settings): 49 s on 4 vCPUs (AMD EPYC).", "r²SCAN+U single point with band energies, 3 runs (35 atoms, 98 k-points, spin-polarised): from 47 s (bands at 15 k-points) to 74 s (bands at 34 k-points) on 16 vCPUs (AMD EPYC), summing to 3.2 min.", "Together these used 2.8 vCPU-hours."]}}